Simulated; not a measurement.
{"formula": "RbAmPo2", "space_group": "R-3m", "property": "plasma frequency and Fermi velocity", "method": {"name": "r²SCAN+rVV10", "program": "The DFT code and BoltzTraP2 26.3.1", "known_error": "In our tests on 28 metals, its plasma frequencies missed the measured ones by 13% in the median and were mostly too high, most of all in the magnets Fe and FeSn, at 1.7 and 2.6 times the measured."}, "notes": ["BoltzTraP2 interpolated the bands from 198 irreducible k-points. The sums over the Fermi surface are at 300 K, without spin–orbit coupling. The plasma frequency is Drude's, unscreened. All electrons are taken to have one mean free path λ, which isn't calculated. Correlations that make electrons heavier are left out.", "In reality an actinide's 5f bands are much changed by spin–orbit coupling and by correlation, which are left out, so these figures are only a rough guide wherever those bands reach the Fermi level.", "These are the figures of the magnetic order that is given, and can change much with that order.", "The remaining notes are on the crystal's structure and ground state.", "Nearly all the compounds of Am and Po from which the hull is built are copies of like elements' compounds, so a missing competing phase is likelier than usual.", "A partly filled 5f shell has several states in r²SCAN, and a calculation can end in one that is up to 0.1 eV per atom above the lowest, with another gap and another ranking of the magnetic orders. In our tests, r²SCAN's volumes for metals with moments on americium ran from 4 to 15% too large. In our tests against measurement, r²SCAN bound trivalent americium too weakly, by about 0.8 eV for each Am atom, and tetravalent by 0.4. So it can make americium divalent where it really isn't.", "The ground state's moments on americium are the spins alone, without the orbital moments that spin–orbit coupling brings. In trivalent americium, the usual kind, the orbital moment cancels the spin, so americium may really have no moment.", "DFT can miss strong correlation in the 5f bands of americium, so the real states at the Fermi level may be quite different.", "r²SCAN+rVV10 can give a metal moments that are too large, or that the real one lacks, and can choose the wrong order."], "caution": "Some of these results are doubtful; see the notes after them.", "structure": {"cell": {"a": 4.722, "c": 25.596}, "sites": [["Rb", "3a", 0, 0, 0], ["Am", "3b", 0, 0, 0.5], ["Po", "6c", 0, 0, 0.2352]], "relaxed_in": "r²SCAN+rVV10", "starting_structure": "a guess, made by putting other elements into another crystal's structure, with its cell estimated from like compounds, by learned potentials and a fit to DFT's volumes"}, "values": {"plasma_frequency_eV": 1.78, "rms_fermi_velocity_1e5_m_per_s": 2.31, "resistivity_times_mean_free_path_1e-16_ohm_m2": 41.6, "lowest_plasma_frequency_eV": 0.12, "highest_plasma_frequency_eV": 2.18, "resistivity_times_mean_free_path_along_best_axis_1e-16_ohm_m2": 27.8, "resistivity_times_mean_free_path_along_worst_axis_1e-16_ohm_m2": null}, "ground_state": {"method": "r²SCAN+rVV10", "program": "dft", "energy_above_hull_meV_per_atom": 12, "magnetic_order": "antiferromagnetic", "kind_of_order_is_decided_in_this_method": false}, "notes_on_the_results": {"notes": ["The plasma frequency is 2.18 eV in the ab plane and 0.12 along c, with a root mean square of 1.78. On their own k-mesh, these sums have 0.93 states per eV and atom at the Fermi level.", "The resistivity times λ is 27.8 × 10⁻¹⁶ Ω m² in the ab plane and 4000 along c, with a harmonic mean of 41.6. A product of over 999 isn't given as a value, since it is only rough, and the k-mesh's noise can make it far too low.", "A plasma frequency under 0.2 eV may be mostly the k-mesh's noise.", "The remaining notes are on the crystal's structure and ground state.", "The magnetic order is undecided, since the lowest states are too close to rank with confidence."]}, "run_times": {"this_property": ["r²SCAN+rVV10 single point with band energies, 5 runs (8 atoms, 675 k-points, spin-polarised): from 64 s (bands at 72 k-points) to 2.5 min (bands at 320 k-points) on 16 vCPUs (Intel Xeon), summing to 8.2 min.", "BoltzTraP2, band interpolation and Boltzmann transport, 3 runs (8 atoms, 10 bands): from 3 s (72 irreducible k-points) to 4 s (198 irreducible k-points) on 4 vCPUs (Intel Xeon), summing to 11 s.", "Together these used 2.2 vCPU-hours."]}}